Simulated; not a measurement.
{"formula": "Sc2AuZn16", "space_group": "R3m", "property": "plasma frequency and Fermi velocity", "method": {"name": "r²SCAN", "program": "The DFT code and BoltzTraP2 26.3.1", "known_error": "In our tests on 28 metals, its plasma frequencies missed the measured ones by 13% in the median and were mostly too high, most of all in the magnets Fe and FeSn, at 1.7 and 2.6 times the measured."}, "notes": ["BoltzTraP2 interpolated the bands from 1572 irreducible k-points. The sums over the Fermi surface are at 300 K, without spin–orbit coupling. The plasma frequency is Drude's, unscreened. All electrons are taken to have one mean free path λ, which isn't calculated. Correlations that make electrons heavier are left out."], "values": {"plasma_frequency_eV": 3.78, "rms_fermi_velocity_1e5_m_per_s": 5.41, "resistivity_times_mean_free_path_1e-16_ohm_m2": 20.4, "lowest_plasma_frequency_eV": 3.7, "highest_plasma_frequency_eV": 3.81, "resistivity_times_mean_free_path_along_best_axis_1e-16_ohm_m2": 19.4, "resistivity_times_mean_free_path_along_worst_axis_1e-16_ohm_m2": 22.9}, "structure": {"cell": {"a": 8.767, "c": 12.89}, "sites": [["Sc", "3a", 0, 0, 0], ["Sc", "3a", 0, 0, 0.33], ["Au", "3a", 0, 0, 0.5631], ["Zn", "3a", 0, 0, 0.7701], ["Zn", "9b", 0.1607, 0.8393, 0.1515], ["Zn", "9b", 0.1687, 0.8313, 0.4993], ["Zn", "9b", 0.1723, 0.8277, 0.8469], ["Zn", "18c", 0.0312, 0.3639, 0.3323]], "relaxed_in": "r²SCAN", "starting_structure": "a calculated one from the Alexandria database"}, "ground_state": {"method": "r²SCAN", "program": "dft", "energy_above_hull_meV_per_atom": 2, "magnetic_order": "none"}, "notes_on_the_results": {"notes": ["The plasma frequency is 3.81 eV in the ab plane and 3.70 along c, with a root mean square of 3.78. On their own k-mesh, these sums have 0.28 states per eV and atom at the Fermi level.", "The resistivity times λ is 19.4 × 10⁻¹⁶ Ω m² in the ab plane and 22.9 along c, with a harmonic mean of 20.4."]}, "run_times": {"this_property": ["r²SCAN single point with band energies, 9 runs (19 atoms, 175 k-points): from 14 s (bands at 44 k-points) to 4.6 min (bands at 1,572 k-points) on 16 vCPUs (AMD EPYC), summing to 13 min.", "BoltzTraP2, band interpolation and Boltzmann transport, 5 runs (19 atoms, 6 bands): from 3 s (44 irreducible k-points) to 18 s (1,572 irreducible k-points) on 4 vCPUs (AMD EPYC), summing to 35 s.", "Together these used 3.6 vCPU-hours."]}}